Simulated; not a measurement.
{"material": "amorphous SiO₂/largely crystalline HfO₂ with an oxide layer of 75% Ca and 25% Zr", "family": "dipole layers between amorphous silica and largely crystalline hafnia", "design": {"dopant": "Ca", "codopant": "Zr", "share": 25}, "added_cations_1e14_per_cm2": {"Ca": 5.44, "Zr": 1.81}, "method": "Learned potentials made this structure. NEP89 quenched the two films, and PET-MAD relaxed them, and then, with every mass set to 25 u, melted the middle of the stack at 5000 K, held it at 3200 K for 4.5 ps, cooled it to 1400 K in 9 ps and then to 100 K, and relaxed it. r²SCAN in our DFT code at 500 eV (PAW, Γ point, dipole correction) then relaxed it for up to 12 steps, towards 0.12 eV/Å. Atoms tagged 0 stayed where the potentials put them, and those tagged 2 moved as one body. The undoped stacks' and crystalline oxides' values were calculated beforehand in our DFT code, with the same PAW files. A threshold shift is the vacuum step of a blank, which is the same stack with a layer of HfO₂, less this stack's.", "check_against_measurements": {"summary": "This method missed its check against measured shifts twice. At first, against the stack with no layer, only three of La, Al, Y, Mg and Sc had the right sign, where four were asked. The blank was brought in after that, and Ti, Ta, Sr and three lanthanides were tried, the last with Y standing in for them in the melt. Differences between layers were then 0.32 V off (root mean square), where 0.25 was allowed and predicting no change gives 0.44. Against the blank, ten of the 11 shifts were too negative, and two of the three measured as positive weren't reproduced. The most negative shift was about twice the largest reported for it, and for the four new elements with negative measured shifts, differences were no better than predicting none. So the check supports a large change's direction, and not its size. Most measured doses are unknown, and two values are inferred from abstracts. The other elements, and the gap, thickness and energy, are unchecked.", "properties": {"threshold shift": {"bar": "missed, with differences between layers 0.32 V off, where 0.25 was allowed and predicting no change gives 0.44, and two of three measured positive shifts not reproduced", "least_change_taken_as_resolved": "0.75 V"}}}, "limits": "There is no silicon channel, gate metal or fixed charge, and the layer was put at the interface by hand. The potentials have no explicit long-range electrostatics. PET-MAD's energies favour large dipoles more than r²SCAN's do, so it probably exaggerates differences between layers. The slab's free faces can set its gap. The melt's height is fixed by an assumed volume for each oxide, which the added thickness mostly repeats.", "zero_of_the_shifts": "The blank only adds HfO₂ to HfO₂, which should shift nothing, yet its vacuum step lies 0.26 ± 0.05 V from that of the stack with no layer, for an unknown cause. So the zero of these shifts is unsure by about that much, and those from the blank were mostly more negative than the measured ones.", "cells": 127, "threshold_shift_V": {"mean": -0.646, "standard_error": 0.07}, "added_thickness_angstrom": {"mean": 2.155, "standard_error": 0.023}, "slab_gap_r2SCAN_plus_HSE06_opening_eV": {"mean": 4.996, "standard_error": 0.037}, "energy_per_cation_from_crystalline_oxide_eV": {"mean": -0.442, "standard_error": 0.029}, "single_cells_shifts_V": [0.24, -0.87, -0.8, -1.08, -1.15, -0.32, 0.16, -1.41, -0.45, 0.02, -1.12, 0.45, -0.93, -0.78, -0.15, -0.01, -2.08, -1.09, 0.3, -0.35, -1.0, -0.29, -0.38, -1.47, 0.62, 0.07, -2.83, -0.68, 0.45, -0.6, -0.46, -1.53, -0.8, -0.91, -0.86, -0.99, -1.46, 0.07, -0.46, -0.98, -0.3, -0.99, -2.01, -0.39, -1.13, -0.8, 1.22, -0.12, -0.05, -0.35, -1.03, -2.06, -0.29, -0.2, -0.24, -1.8, -1.64, -0.44, 0.69, -1.58, -0.71, -0.29, -0.26, -0.7, -0.24, -2.03, 0.4, -0.91, -2.22, 0.09, -0.3, 1.21, 1.16, 0.42, -0.99, -1.13, -1.53, -0.88, -0.83, -0.51, -2.28, 0.15, -0.79, 0.24, -0.82, -0.65, -1.15, -0.19, -0.28, -1.65, -1.07, -0.43, 0.25, -0.55, -0.35, -1.49, -1.92, -0.91, -1.6, -0.55, -1.96, -0.15, -0.28, -0.73, 0.57, -0.07, -1.7, 0.49, -1.76, -0.86, 0.42, -1.81, -0.81, -0.05, 0.44, -1.55, -0.87, -0.0, -0.84, -1.31, -0.69, 0.92, -1.95, -0.71, -0.9, 0.22, -0.4], "report": "Means over 127 cells, each ± its standard error. Learned potentials melted, quenched and relaxed them, and r²SCAN relaxed their middles further.\nLeft out: 1 because an atom of the melt reached an outer face.\nThreshold shift from the blank: −0.65 ± 0.07 V. Single cells scatter by 0.79 V, with quartiles of −1.08, −0.69 and −0.15 V.\nThat is a dipole of −0.24 ± 0.03 D for each added cation, counted positive where the hafnia's side is positive.\nFrom the stack with no layer, the shift would be −0.38 ± 0.07 V. The check against measurements didn't settle which zero is better.\nFormal ionic charges on the same atoms, with no electronic screening, would give −1.13 ± 0.28 V from the blank.\nIn 4 of the cells, HSE06 at fixed atoms moves the shift by −0.02 ± 0.01 V. That isn't included.\nNo measured shift was compared for Ca.\nNo measured shift was compared for Zr.\nCa: effective coordination number 4.8, with Ca–O bonds of 2.34 Å. Of its oxygens, 54% also bind Si and 53% Hf. Its depths have a standard deviation of 2.1 Å.\nZr: effective coordination number 5.0, with Zr–O bonds of 2.06 Å. Of its oxygens, 37% also bind Si and 56% Hf. Its depths have a standard deviation of 1.7 Å.\nAgainst the stack with no layer, Si–O–Si bridges change by −2.0 ± 0.2 a cell, and oxygens on just one Si by +4.2 ± 0.3. Against the blank, whose HfO₂ itself opens about two bridges, they change by +0.0 ± 0.2 and +0.1 ± 0.4.\nThickness added to the stack with no layer: +2.15 ± 0.02 Å. The melt was held 2.21 Å taller, by an assumed 30.5 Å³ for each added cation with its oxygen, so this thickness mostly repeats an input.\nGap of the whole slab: 5.00 ± 0.04 eV, against 5.09 in the blank. It is r²SCAN's mean of 3.97 eV, plus the 1.03 eV that HSE06 adds in 4 of the cells.\nIn r²SCAN the highest filled state lies 94% on O, with 26% in the two unmelted outer layers. In r²SCAN the lowest empty state lies 48% on O, 35% on Hf, 7% on Si, 6% on Zr, with 52% in the two unmelted outer layers. A state's shares are as our DFT code divides it among the atoms, and another division would give other shares.\nEnergy to take in a cation from CaO (space group 225, relaxed in r²SCAN in VASP) and ZrO₂ (space group 14, relaxed in r²SCAN in VASP): −0.44 ± 0.03 eV. It includes what the fast quench leaves in the glass.\nr²SCAN's root mean square force on the melted atoms was 0.19 eV/Å before it relaxed them. The largest force left in a cell has a median of 0.10 eV/Å, and is at most 4.09.", "run_times": ["melt and quench of 2 cells with the learned potential PET-MAD, 64 runs (162 atoms): 1,955 to 5,903 s each on 4 vCPUs (AMD EPYC, Intel Xeon).", "r²SCAN relaxation in our DFT code, 127 runs (162 atoms): 81 to 926 s each on 16 vCPUs (AMD EPYC, Intel Xeon).", "HSE06 single point in our DFT code, 4 runs (162 atoms): 489 to 983 s each on 16 vCPUs (AMD EPYC, Intel Xeon)."]}